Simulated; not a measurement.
{"formula": "ZrMo2B4", "space_group": "Immm", "property": "optical response and colour of a metal", "method": {"name": "r²SCAN", "program": "dft", "known_error": "In our tests on 21 metals, its reflectance near 633 nm missed the measured one by 4 percentage points in the median, but by 19 to 28 in copper, TiN and AuAl₂, and in an earlier test by 38 in VN."}, "notes": ["The spectrum is that of independent particles, without local fields or spin–orbit coupling. The free electrons' damping isn't calculated, but taken as 0.1 eV. The transitions between bands are smeared by 0.1 eV, and their lifetimes, which would smooth peaks and dips, are left out.", "A reflectance is a flat surface's at normal incidence, and the colour is that of its mirror reflection in daylight. They and ε are means over polarisations. The film is free-standing and has that mean ε, and the sunlight is AM1.5G. The sphere is far smaller than the wavelength, and a value for a range is a mean over photon energy.", "The lowest plasmon is taken as the first energy at which ε₁ rises through zero with an ε₂ under 2, or under 5 if that zero is sharp. The strongest peak of energy loss can lie far higher. Over 8 eV ε₁ often grazes zero, so the plasmon can be many eV wide, and another zero could have counted. Its energy hasn't been tested against measurement."], "values": {"unscreened_plasma_energy_of_free_electrons_eV": 5.54, "least_unscreened_plasma_energy_over_polarisations_eV": 5.26, "polarisation_of_plasmon_and_onset": "none, as they are those of the mean ε", "lowest_plasmon_eV": 23.11, "interband_onset_eV": null, "reflectance_percent": {"450 nm": 50, "550 nm": 55, "633 nm": 61, "650 nm": 60}, "permittivity_at_633_nm": {"ε1": -4.7, "ε2": 25}, "interband_ε2": {"0.5 eV": 68, "0.75 eV": 48, "1 eV": 42, "1.25 eV": 31, "1.5 eV": 25, "2 eV": 24, "3 eV": 14, "5 eV": 14}, "plasmonic_quality_−ε1/ε2_at_633_nm": 0.19, "colour_CIELAB": {"L*": 79, "a*": 3, "b*": 6, "C*": 7}, "sunlight_absorbed_by_an_opaque_piece_percent": 38, "daylight_through_a_10_nm_film_percent": 23, "width_of_hyperbolic_range_eV": 0.0, "absorption_of_a_small_sphere_in_water_um2_per_um3": {"400 to 700 nm": 15, "700 to 1350 nm": 4.7}, "mean_interband_ε2_from_800_to_2500_nm": 41}, "structure": {"cell": {"a": 3.131, "b": 3.291, "c": 13.93}, "sites": [["Zr", "2a", 0, 0, 0], ["Mo", "4j", 0.5, 0, 0.1881], ["B", "4i", 0, 0, 0.4308], ["B", "4j", 0.5, 0, 0.3634]], "relaxed_in": "r²SCAN", "starting_structure": "a calculated one from the Alexandria database"}, "ground_state": {"method": "r²SCAN", "program": "dft", "energy_above_hull_meV_per_atom": 76, "magnetic_order": "none"}, "notes_on_the_results": {"notes": ["The free electrons' plasma energy is 5.54 eV (5.7 along a, 5.6 along b and 5.3 along c). The mean ε₁ first rises through zero at 1.74 eV, but with an ε₂ of 25 that is too damped to count as a plasmon. The lowest zero that is sharp, or has little loss, is the plasmon at 23.11 eV.", "The mean ε₂ of the transitions between bands is already over 1 at 0.3 eV, the lowest energy that is looked at, so no onset is given. A clear window, in which it stays under 1 just above the plasmon, is looked for only where the plasmon lies under 5 eV.", "At 633 nm, depending on the polarisation, it reflects 60% along a, 65% along b and 57% along c, a contrast of 8 points.", "The absorption of a small sphere of it in water has no strong, clear peak between 0.5 and 5 eV, but rises to 38 μm² per μm³ by 5 eV. The sphere's plasmon needs ε₁ near −3.5 and a small ε₂.", "From 2.26 eV to 3.01 eV, ε₁ is negative for one polarisation and positive for another, and that is the widest of several such stretches. But to count as hyperbolic it has to be larger in size than ε₂ in both, and no such range is 0.05 eV wide. Within that stretch it comes nearest at 2.44 eV, where ε is −1.0 + 14i along a, −4.4 + 20i along b and 3.1 + 17i along c."]}, "run_times": {"this_property": ["r²SCAN single point with independent-particle optics (7 atoms, 784 k-points, 392-point k-mesh for the optics, 68 bands, k·p interpolation between the k-points): 54 s on 4 vCPUs (AMD EPYC)."]}}